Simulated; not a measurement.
{"series": "Loss of dmamp from M(dmamp)2 as a radical, in the gas", "what_changes": "the central atom, M", "about": "These values are gathered from the members' own records, and the series may have further members that aren't given here. A pair of members is compared in the methods that have both. The methods disagree on it if two put it in opposite orders, each by more than any stated margin, and it's otherwise too close to tell if one is within that margin. Signs are counted likewise. A percentage is null where the mean size is within the margin. Agreement between methods doesn't show that they're right.", "quantities": [{"quantity": "the reaction's enthalpy at 298 K, in kJ/mol", "methods_and_checks": [{"for": ["Mg(dmamp)2", "Ca(dmamp)2", "Sr(dmamp)2", "Ba(dmamp)2", "Zn(dmamp)2", "Ge(dmamp)2", "Sn(dmamp)2"], "about": "Single points, in Gaussian bases, on PBE0-D3(BJ) structures, with shared vibrational and spin–orbit terms. CCSD(T) is in a triple-zeta basis, with MP2's correction to quadruple zeta. A member may never have been made. The check that follows covers only the members that are marked as within it. On 36 measured main-group bond enthalpies (nearly all to H, halogens or alkyls, and none of them to Ga or In), ωB97M-V is off by a mean of 10 kJ/mol (3.1%), and passes the marks that were set beforehand."}, {"for": ["Mn(dmamp)2", "Fe(dmamp)2", "Ru(dmamp)2", "Co(dmamp)2", "Ni(dmamp)2", "Pd(dmamp)2", "Pt(dmamp)2", "Cu(dmamp)2"], "about": "Single points, in Gaussian bases, on PBE0-D3(BJ) structures, with shared vibrational and spin–orbit terms. CCSD(T) is in a triple-zeta basis, with MP2's correction to quadruple zeta. A member may never have been made. The check that follows covers only the members that are marked as within it. On 30 measured transition metals' bond enthalpies (nearly all to F, Cl or methyl, and none of them to Zr or Hf), ωB97M-V is off by a mean of 18 kJ/mol (4.8%), and passes the marks that were set beforehand."}], "members": [{"member": "Mg(dmamp)2", "note": "The DFT code warned of dmamp in CCSD(T) (large singles), so that method's value is less sure.", "ωB97M-V": 499.8, "PBE0-D3(BJ)": 458.0, "r²SCAN-D4": 443.5, "ωB97M(2)": 487.4, "CCSD(T)": 509.1}, {"member": "Ca(dmamp)2", "note": "The DFT code warned of dmamp in CCSD(T) (large singles), so that method's value is less sure.", "ωB97M-V": 464.3, "PBE0-D3(BJ)": 426.2, "r²SCAN-D4": 412.2, "ωB97M(2)": 453.1, "CCSD(T)": 475.9}, {"member": "Sr(dmamp)2", "ωB97M-V": 438.4, "PBE0-D3(BJ)": 399.7, "r²SCAN-D4": 386.8, "ωB97M(2)": 428.0}, {"member": "Ba(dmamp)2", "ωB97M-V": 437.6, "PBE0-D3(BJ)": 400.7, "r²SCAN-D4": 387.3, "ωB97M(2)": 426.8}, {"member": "Mn(dmamp)2", "note": "Without the double hybrid the functionals' values of the reaction energy still span 55 kJ/mol, and no CCSD(T) decides between them.", "ωB97M-V": 442.4, "PBE0-D3(BJ)": 403.1, "r²SCAN-D4": 387.1, "ωB97M(2)": 432.0}, {"member": "Fe(dmamp)2", "note": "Without the double hybrid the functionals' values of the reaction energy still span 49 kJ/mol, and no CCSD(T) decides between them. The methods disagree on the spin of Fe(dmamp)2: the triplet is lower in ωB97M(2). Every value is for the quintet.", "ωB97M-V": 476.2, "PBE0-D3(BJ)": 434.0, "r²SCAN-D4": 427.5, "ωB97M(2)": 469.9}, {"member": "Ru(dmamp)2", "note": "In ωB97M-V the quartet of Ru(dmamp) is only 10 kJ/mol higher, which is too little to be sure of its spin.", "ωB97M-V": 507.2, "PBE0-D3(BJ)": 489.1, "r²SCAN-D4": 476.7, "ωB97M(2)": 525.7}, {"member": "Co(dmamp)2", "note": "The reaction energy by ωB97M(2) lies 39 kJ/mol outside the range of ωB97M-V, PBE0-D3(BJ) and r²SCAN-D4. Either side may be wrong, as where one determinant describes a species badly.", "ωB97M-V": 478.0, "PBE0-D3(BJ)": 446.5, "r²SCAN-D4": 464.7, "ωB97M(2)": 517.0}, {"member": "Ni(dmamp)2", "note": "In ωB97M-V the triplet of Ni(dmamp)2 is only 19 kJ/mol higher, which is too little to be sure of its spin. Its own record has more doubts.", "ωB97M-V": 442.2, "PBE0-D3(BJ)": 413.2, "r²SCAN-D4": 433.5, "ωB97M(2)": 476.9}, {"member": "Pd(dmamp)2", "note": "The reaction energy by ωB97M(2) lies 41 kJ/mol outside the range of ωB97M-V, PBE0-D3(BJ) and r²SCAN-D4. Either side may be wrong, as where one determinant describes a species badly.", "ωB97M-V": 399.2, "PBE0-D3(BJ)": 381.5, "r²SCAN-D4": 394.7, "ωB97M(2)": 440.6}, {"member": "Pt(dmamp)2", "note": "The reaction energy by ωB97M(2) lies 36 kJ/mol outside the range of ωB97M-V, PBE0-D3(BJ) and r²SCAN-D4. Either side may be wrong, as where one determinant describes a species badly.", "ωB97M-V": 520.4, "PBE0-D3(BJ)": 496.5, "r²SCAN-D4": 488.5, "ωB97M(2)": 556.1}, {"member": "Cu(dmamp)2", "ωB97M-V": 360.3, "PBE0-D3(BJ)": 349.9, "r²SCAN-D4": 362.8, "ωB97M(2)": 351.1}, {"member": "Zn(dmamp)2", "ωB97M-V": 420.8, "PBE0-D3(BJ)": 388.7, "r²SCAN-D4": 376.5, "ωB97M(2)": 428.7}, {"member": "Ge(dmamp)2", "ωB97M-V": 405.0, "PBE0-D3(BJ)": 370.6, "r²SCAN-D4": 358.9, "ωB97M(2)": 411.4}, {"member": "Sn(dmamp)2", "ωB97M-V": 395.8, "PBE0-D3(BJ)": 359.8, "r²SCAN-D4": 350.9, "ωB97M(2)": 403.0}], "agreement": {"margin": 4.0, "all methods": {"on_each_member's_sign": {"agree": 15, "disagree": 0}, "on_each_pair's_order": {"agree": 85, "disagree": 9, "too_close_to_tell": 11}}, "PBE0-D3(BJ) against ωB97M-V": {"on_each_member's_sign": {"agree": 15, "disagree": 0}, "on_each_pair's_order": {"agree": 97, "disagree": 1, "too_close_to_tell": 7}, "mean_difference": -31.3, "mean_absolute_difference_as_percent_of_the_mean_size": 7.0, "mean_absolute_difference_in_changes_between_members_as_percent_of_their_mean_size": 20.5}, "r²SCAN-D4 against ωB97M-V": {"on_each_member's_sign": {"agree": 15, "disagree": 0}, "on_each_pair's_order": {"agree": 88, "disagree": 9, "too_close_to_tell": 8}, "mean_difference": -35.7, "mean_absolute_difference_as_percent_of_the_mean_size": 8.1, "mean_absolute_difference_in_changes_between_members_as_percent_of_their_mean_size": 42.1}, "ωB97M(2) against ωB97M-V": {"on_each_member's_sign": {"agree": 15, "disagree": 0}, "on_each_pair's_order": {"agree": 88, "disagree": 8, "too_close_to_tell": 9}, "mean_difference": 8.01, "mean_absolute_difference_as_percent_of_the_mean_size": 3.9, "mean_absolute_difference_in_changes_between_members_as_percent_of_their_mean_size": 43.6}, "CCSD(T) against ωB97M-V": {"on_each_member's_sign": {"agree": 2, "disagree": 0}, "on_each_pair's_order": {"agree": 1, "disagree": 0}, "mean_difference": 10.4, "mean_absolute_difference_as_percent_of_the_mean_size": 2.2, "mean_absolute_difference_in_changes_between_members_as_percent_of_their_mean_size": 6.5}}}]}